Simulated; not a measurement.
{"formula": "Sr2ClF3", "space_group": "P-3m1", "property": "relaxed structure and formation energy", "method": {"name": "r²SCAN", "program": "dft", "known_error": "On oxides and halides in our tests, it missed measured formation enthalpies by 0.07 eV per atom and volumes by 1% on average. Its competing phases and elements may have used any of our builds. Put on one zero, their energies agreed within 0.13 meV per atom in nine of ten, but about one magnetic run in fifty ended in another state."}, "notes": ["A learned potential took the relaxation's first steps, and DFT finished it. No distortion of lower symmetry was looked for, except any that an order of spins or orbitals brings, so the crystal may be unstable against one.", "The hull is built from a list of measured and predicted phases of these elements, in the same method. Most of those were relaxed by a learned potential and then loosely by DFT, which in a few left the potential's cell as it was.", "A label such as F1 counts that element's sites, in the structure's order.", "The formation energy is relative to fcc Sr (ferromagnetic in r²SCAN, unlike the real metal; the moments lower that metal by about 8 meV per Sr atom), Cl₂ molecules and F₂ molecules.", "Our list of phases has no other structure of this formula, so none was compared.", "The gap of a halide in r²SCAN is typically 25 to 35% too narrow, by our tests."], "values": {"formation_energy_eV_per_atom": -3.861, "energy_above_hull_meV_per_atom": 63, "cohesive_energy_eV_per_atom": 5.12, "band_gap_eV": 6.74, "gap_is_direct": true, "least_direct_gap_eV": 6.74, "density_g_per_cm3": 4.24, "volume_Å3_per_atom": 17.47, "magnetic_order": "none", "dimensions_of_bonding": 3, "is_polar": false, "nearest_neighbours_Å": {"Sr–F": 2.42, "F–F": 2.68, "Sr–Cl": 3.2}, "neighbours": {"Sr": "7 F (3 at 2.42, 1 at 2.54 and 3 at 2.77 Å) and 3 Cl at 3.20 Å", "Cl": "6 Sr at 3.20 Å", "F1": "6 F at 2.68 Å and 6 Sr at 2.77 Å", "F2": "4 Sr (3 at 2.42 and 1 at 2.54 Å)"}, "shortest_distances_of_other_pairs_Å": {"Sr–Sr": 3.65}, "lowest_mixture_of_other_formulas": [{"formula": "SrF2", "space_group": "Fm-3m", "share_of_atoms": 0.5, "formation_energy_eV_per_atom": -4.24, "structure_is_from": "the Materials Project"}, {"formula": "SrClF", "space_group": "P4/nmm", "share_of_atoms": 0.5, "formation_energy_eV_per_atom": -3.609, "structure_is_from": "the Materials Project"}], "energy_above_that_mixture_meV_per_atom": 63}, "structure": {"cell": {"a": 4.173, "c": 6.952}, "sites": [["Sr", "2d", "1/3", "2/3", 0.3025], ["Cl", "1a", 0, 0, 0], ["F", "1b", 0, 0, 0.5], ["F", "2d", "1/3", "2/3", 0.6679]], "relaxed_in": "r²SCAN", "before_relaxation": {"source": "a calculated one from the Open Quantum Materials Database", "space_group": "P-3m1", "cell": {"a": 4.145, "c": 6.8}, "sites": [["Sr", "2d", "1/3", "2/3", 0.2986], ["Cl", "1a", 0, 0, 0], ["F", "1b", 0, 0, 0.5], ["F", "2d", "1/3", "2/3", 0.6774]]}}, "notes_on_the_results": {"notes": ["Through its 3 Cl and 7 F, Sr shares faces with 9 Sr, edges with 3 Sr, and corners with 6 Sr.", "No moments survive from a start with parallel spins.", "The band gap is direct, at Γ."]}, "run_times": {"relaxation_and_ground_state": ["The learned potential PET-MAD, first guess at the structure, which DFT may not use (6 atoms): 11 s on 4 vCPUs (AMD EPYC).", "r²SCAN single point, 2 runs (6 atoms): 8 s (144 k-points, spin-polarised) and 10 s (450 k-points) on 4 vCPUs (Intel Xeon).", "r²SCAN relaxation (6 atoms, 144 k-points, 4 steps): 10 s on 4 vCPUs (Intel Xeon).", "r²SCAN single point with band energies, 2 runs (6 atoms, 144 k-points): 7 s (bands at 3 k-points) and 8 s (bands at 69 k-points) on 4 vCPUs (Intel Xeon).", "Together these used 3.6 vCPU-minutes."]}}